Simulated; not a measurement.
{"formula": "Ca2Si5N8", "space_group": "Cc", "property": "surface energy and band edges", "of": {"face": "(1 1 -1)", "terminations": ["3 N, with CaN at 0.53 Å beneath it as cut", "N, with Ca2N at 1.16 Å beneath it as cut"]}, "method": {"name": "r²SCAN on a slab", "program": "dft"}, "notes": ["The cut parts a slightly buckled plane of atoms, and a face that ends in the whole plane can have very different values.", "The slab's two sides differ, so its energy and stress are their means, and any pair of numbers is in the order of the terminations.", "The slab is bare and stoichiometric. A learned potential (PET-OMat) chose its cut.", "The remaining notes are on the crystal's structure and ground state.", "The gap in r²SCAN is typically 20 to 30% too narrow, by our tests."], "caution": "Some of these results are doubtful; see the notes after them.", "values": {"mean_surface_energy_J_per_m2": null, "ionisation_energy_eV": null, "electron_affinity_eV": null}, "structure": {"cell": {"a": 14.338, "b": 5.599, "c": 9.679, "beta": 111.99}, "sites": [["Ca", "4a", 0, 0.2361, 0], ["Ca", "4a", 0.1093, 0.2464, 0.6957], ["Si", "4a", 0.0571, 0.1941, 0.3511], ["Si", "4a", 0.2538, 0.0034, 0.061], ["Si", "4a", 0.2552, 0.2904, 0.3159], ["Si", "4a", 0.3549, 0.4977, 0.124], ["Si", "4a", 0.3618, 0.208, 0.866], ["N", "4a", 0.1283, 0.0098, 0.4944], ["N", "4a", 0.1306, 0.3437, 0.271], ["N", "4a", 0.2949, 0.258, 0.1677], ["N", "4a", 0.295, 0.017, 0.4138], ["N", "4a", 0.3027, 0.2476, 0.6737], ["N", "4a", 0.3331, 0.4859, 0.9329], ["N", "4a", 0.4803, 0.4968, 0.7155], ["N", "4a", 0.4861, 0.1395, 0.9275]], "relaxed_in": "r²SCAN", "starting_structure": "a calculated one from the Materials Project", "slab": {"atoms": 150, "thickness_A": 23.9, "surface_cell": {"a": 7.7, "b": 10.05, "gamma": 76.9}}}, "ground_state": {"method": "r²SCAN", "program": "dft", "energy_above_hull_meV_per_atom": 0, "magnetic_order": "none"}, "notes_on_the_results": {"notes": ["As cut, the slab has an electric field inside, from a polar cut or from charge that passes between its sides, and it wasn't relaxed. Another termination of this face needn't have one. Such a field tilts a slab's levels, and makes its energy depend on its thickness. So its figures are unreliable, and none is given as a value.", "The cut breaks 8.0 Ca–N (2.31 to 2.98 Å) and 6.6 Si–N (1.73 to 1.78 Å) bonds per nm², besides 2.7 Ca–N (3.08 to 3.15 Å) contacts, for the two new faces together."], "on_the_method": {"known_error": "None applies, since it gives no value."}}, "run_times": {"this_property": ["The learned potential PET-OMat, first guess at the structure, which DFT may not use (30 atoms): 14 s on 4 vCPUs (Intel Xeon).", "The learned potential PET-OMat, screening and relaxations of candidate slabs, 5 runs: from 2.2 min (at most 128 atoms, 1 face) to 13 min (at most 128 atoms, 12 faces) on 16 vCPUs, summing to 28 min.", "r²SCAN single point, 18 runs: from 17 s (60 atoms, 4 k-points, cell with vacuum) to 9.4 min (150 atoms, 48 k-points, cell with vacuum) on 16 vCPUs (AMD EPYC), summing to 43 min.", "r²SCAN single point, 4 runs (30 atoms): from 29 s (36 k-points) to 42 s (45 k-points) on 4 vCPUs (AMD EPYC), summing to 2.3 min.", "r²SCAN relaxation in a fixed cell, 5 runs (cell with vacuum): from 36 s (60 atoms, 9 k-points, 7 steps) to 4.8 min (90 atoms, 35 k-points, 8 steps) on 16 vCPUs (AMD EPYC), summing to 8.6 min.", "HSE06 single point with band energies (30 atoms, 20 k-points, bands at 3 k-points): 49 s on 16 vCPUs (AMD EPYC).", "r²SCAN single point with band energies, 2 runs (30 atoms, bands at 1 k-point): 21 s (20 k-points) and 22 s (30 k-points) on 4 vCPUs (AMD EPYC).", "r²SCAN single point with band energies (90 atoms, 9 k-points, bands at 17 k-points, cell with vacuum): 1.7 min on 16 vCPUs (AMD EPYC).", "HSE06 single point, 2 runs (60 atoms, cell with vacuum): 10 min (4 k-points) and 26 min (12 k-points) on 16 vCPUs (AMD EPYC).", "Together these used 31 vCPU-hours.", "These runs were for 4 cuts of its faces together."]}}